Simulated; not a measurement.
{"series": "Core levels after a step on several surfaces: first Hf(OMe)₄ monomer binds at X–H and loses OMe as MeOH; and in this step the grafted group loses OMe as MeOH to another X–H", "what_changes": "the surface", "about": "These values are gathered from the members' own records, and the series may have further members that aren't given here. A pair of members is compared in the methods that have both. The methods disagree on it if two put it in opposite orders, each by more than any stated margin, and it's otherwise too close to tell if one is within that margin. Signs are counted likewise. A percentage is null where the mean size is within the margin. Agreement between methods doesn't show that they're right.", "quantities": [{"quantity": "Hf 4f7/2 binding energy from the clean face's vacuum level, in eV", "methods_and_checks": ["Plane-wave PAW DFT in VASP 6.6.1, as the difference of total energies with and without a core hole, corrected on a surface for the hole's periodic images. Each functional takes the same structure, which r²SCAN+rVV10 in our DFT code relaxed, mostly from a learned potential's proposal. Each element's binding energies are tied to one measured line, so the functionals' agreement on their size shows little, and it's their changes between members that test them. The runs have a frozen core, and on our test molecules r²SCAN's 2p shifts of Al, Si, P and S were on average 6 to 7% larger than all-electron PySCF's, by up to 0.6 eV, and some metals' were off by as large a share or more. A small shift whose initial- and final-state parts nearly cancel can be off by a larger one. A member with unlike atoms of an element gives the sort that its note names. Unless the quantity names an element, that atom can be of another element from one member to the next, as the one that binds comes first. Outside metals each face has its own zero, its vacuum level, so a change of binding energy between faces includes that of their potentials, and spectra wouldn't show it as it stands. Members can differ in their site and coverage, and their own records have the known errors."], "members": [{"member": "amorphous SiO₂ with 4.1 OH per nm²", "note": "4f7/2 of Hf in C2H6HfO2, bonded to 2 O, and to 3 O of the surface; its sort is unchecked against measurements", "r²SCAN": 22.49, "HSE06": 22.52, "PBEsol": 22.13}, {"member": "hydroxylated monoclinic HfO₂(-111), with 2.3 terminal OH and 2.3 bridging OH per nm²", "note": "4f7/2 of Hf in C2H6HfO2, bonded to 2 O, and to 3 O of the surface; its sort is unchecked against measurements", "r²SCAN": 21.09, "HSE06": 21.09, "PBEsol": 20.75}], "agreement": {"margin": 0.1, "all methods": {"on_each_member's_sign": {"agree": 2, "disagree": 0}, "on_each_pair's_order": {"agree": 1, "disagree": 0}}, "HSE06 against r²SCAN": {"on_each_member's_sign": {"agree": 2, "disagree": 0}, "on_each_pair's_order": {"agree": 1, "disagree": 0}, "mean_difference": 0.015, "mean_absolute_difference_as_percent_of_the_mean_size": 0.1, "mean_absolute_difference_in_changes_between_members_as_percent_of_their_mean_size": 2.1}, "PBEsol against r²SCAN": {"on_each_member's_sign": {"agree": 2, "disagree": 0}, "on_each_pair's_order": {"agree": 1, "disagree": 0}, "mean_difference": -0.35, "mean_absolute_difference_as_percent_of_the_mean_size": 1.6, "mean_absolute_difference_in_changes_between_members_as_percent_of_their_mean_size": 1.4}}}, {"quantity": "O 1s binding energy from the clean face's vacuum level, in eV", "methods_and_checks": ["Plane-wave PAW DFT in VASP 6.6.1, as the difference of total energies with and without a core hole, corrected on a surface for the hole's periodic images. Each functional takes the same structure, which r²SCAN+rVV10 in our DFT code relaxed, mostly from a learned potential's proposal. Each element's binding energies are tied to one measured line, so the functionals' agreement on their size shows little, and it's their changes between members that test them. The runs have a frozen core, and on our test molecules r²SCAN's 2p shifts of Al, Si, P and S were on average 6 to 7% larger than all-electron PySCF's, by up to 0.6 eV, and some metals' were off by as large a share or more. A small shift whose initial- and final-state parts nearly cancel can be off by a larger one. A member with unlike atoms of an element gives the sort that its note names. Unless the quantity names an element, that atom can be of another element from one member to the next, as the one that binds comes first. Outside metals each face has its own zero, its vacuum level, so a change of binding energy between faces includes that of their potentials, and spectra wouldn't show it as it stands. Members can differ in their site and coverage, and their own records have the known errors."], "members": [{"member": "amorphous SiO₂ with 4.1 OH per nm²", "note": "1s of O in C2H6HfO2, bonded to C and Hf; its sort is unchecked against measurements", "r²SCAN": 537.47, "HSE06": 537.47, "PBEsol": 537.58}, {"member": "hydroxylated monoclinic HfO₂(-111), with 2.3 terminal OH and 2.3 bridging OH per nm²", "note": "1s of O in C2H6HfO2, bonded to C and Hf, and to Hf of the surface; its sort is unchecked against measurements", "r²SCAN": 536.42, "HSE06": 536.43, "PBEsol": 536.53}], "agreement": {"margin": 0.1, "all methods": {"on_each_member's_sign": {"agree": 2, "disagree": 0}, "on_each_pair's_order": {"agree": 1, "disagree": 0}}, "HSE06 against r²SCAN": {"on_each_member's_sign": {"agree": 2, "disagree": 0}, "on_each_pair's_order": {"agree": 1, "disagree": 0}, "mean_difference": 0.005, "mean_absolute_difference_as_percent_of_the_mean_size": 0.0, "mean_absolute_difference_in_changes_between_members_as_percent_of_their_mean_size": 1.0}, "PBEsol against r²SCAN": {"on_each_member's_sign": {"agree": 2, "disagree": 0}, "on_each_pair's_order": {"agree": 1, "disagree": 0}, "mean_difference": 0.11, "mean_absolute_difference_as_percent_of_the_mean_size": 0.0, "mean_absolute_difference_in_changes_between_members_as_percent_of_their_mean_size": 0.0}}}, {"quantity": "C 1s binding energy from the clean face's vacuum level, in eV", "methods_and_checks": ["Plane-wave PAW DFT in VASP 6.6.1, as the difference of total energies with and without a core hole, corrected on a surface for the hole's periodic images. Each functional takes the same structure, which r²SCAN+rVV10 in our DFT code relaxed, mostly from a learned potential's proposal. Each element's binding energies are tied to one measured line, so the functionals' agreement on their size shows little, and it's their changes between members that test them. The runs have a frozen core, and on our test molecules r²SCAN's 2p shifts of Al, Si, P and S were on average 6 to 7% larger than all-electron PySCF's, by up to 0.6 eV, and some metals' were off by as large a share or more. A small shift whose initial- and final-state parts nearly cancel can be off by a larger one. A member with unlike atoms of an element gives the sort that its note names. Unless the quantity names an element, that atom can be of another element from one member to the next, as the one that binds comes first. Outside metals each face has its own zero, its vacuum level, so a change of binding energy between faces includes that of their potentials, and spectra wouldn't show it as it stands. Members can differ in their site and coverage, and their own records have the known errors."], "members": [{"member": "amorphous SiO₂ with 4.1 OH per nm²", "note": "1s of C in C2H6HfO2, bonded to 3 H and O; the mean of 1 at 292.33 and 1 at 292.58 in r²SCAN; its sort is unchecked against measurements", "r²SCAN": 292.45, "HSE06": 292.48, "PBEsol": 292.38}, {"member": "hydroxylated monoclinic HfO₂(-111), with 2.3 terminal OH and 2.3 bridging OH per nm²", "note": "1s of C in C2H6HfO2, bonded to 3 H and O; the mean of 1 at 290.89 and 1 at 291.82 in r²SCAN; its sort is unchecked against measurements", "r²SCAN": 291.35, "HSE06": 291.38, "PBEsol": 291.27}], "agreement": {"margin": 0.1, "all methods": {"on_each_member's_sign": {"agree": 2, "disagree": 0}, "on_each_pair's_order": {"agree": 1, "disagree": 0}}, "HSE06 against r²SCAN": {"on_each_member's_sign": {"agree": 2, "disagree": 0}, "on_each_pair's_order": {"agree": 1, "disagree": 0}, "mean_difference": 0.03, "mean_absolute_difference_as_percent_of_the_mean_size": 0.0, "mean_absolute_difference_in_changes_between_members_as_percent_of_their_mean_size": 0.0}, "PBEsol against r²SCAN": {"on_each_member's_sign": {"agree": 2, "disagree": 0}, "on_each_pair's_order": {"agree": 1, "disagree": 0}, "mean_difference": -0.075, "mean_absolute_difference_as_percent_of_the_mean_size": 0.0, "mean_absolute_difference_in_changes_between_members_as_percent_of_their_mean_size": 0.9}}}, {"quantity": "shift from the substrate's own line, of a surface atom that the species has changed, in eV", "methods_and_checks": ["Plane-wave PAW DFT in VASP 6.6.1, as the difference of total energies with and without a core hole, corrected on a surface for the hole's periodic images. Each functional takes the same structure, which r²SCAN+rVV10 in our DFT code relaxed, mostly from a learned potential's proposal. Each element's binding energies are tied to one measured line, so the functionals' agreement on their size shows little, and it's their changes between members that test them. The runs have a frozen core, and on our test molecules r²SCAN's 2p shifts of Al, Si, P and S were on average 6 to 7% larger than all-electron PySCF's, by up to 0.6 eV, and some metals' were off by as large a share or more. A small shift whose initial- and final-state parts nearly cancel can be off by a larger one. A member with unlike atoms of an element gives the sort that its note names. Unless the quantity names an element, that atom can be of another element from one member to the next, as the one that binds comes first. Outside metals each face has its own zero, its vacuum level, so a change of binding energy between faces includes that of their potentials, and spectra wouldn't show it as it stands. Members can differ in their site and coverage, and their own records have the known errors."], "members": [{"member": "amorphous SiO₂ with 4.1 OH per nm²", "note": "1s of surface O bonded to Si, and to Hf of the species; the mean of 1 at -1.45 and 1 at -1.10 in r²SCAN; its sort is unchecked against measurements", "r²SCAN": -1.28, "HSE06": -1.25, "PBEsol": -1.18}, {"member": "hydroxylated monoclinic HfO₂(-111), with 2.3 terminal OH and 2.3 bridging OH per nm²", "note": "4f7/2 of surface Hf bonded to 6 O, and to O of the species; its sort is unchecked against measurements", "r²SCAN": 0.07, "HSE06": 0.1, "PBEsol": 0.05}], "agreement": {"margin": 0.1, "all methods": {"on_each_member's_sign": {"agree": 1, "disagree": 0, "too_close_to_tell": 1}, "on_each_pair's_order": {"agree": 1, "disagree": 0}}, "HSE06 against r²SCAN": {"on_each_member's_sign": {"agree": 1, "disagree": 0, "too_close_to_tell": 1}, "on_each_pair's_order": {"agree": 1, "disagree": 0}, "mean_difference": 0.03, "mean_absolute_difference_as_percent_of_the_mean_size": 4.4, "mean_absolute_difference_in_changes_between_members_as_percent_of_their_mean_size": 0.0}, "PBEsol against r²SCAN": {"on_each_member's_sign": {"agree": 1, "disagree": 0, "too_close_to_tell": 1}, "on_each_pair's_order": {"agree": 1, "disagree": 0}, "mean_difference": 0.04, "mean_absolute_difference_as_percent_of_the_mean_size": 8.9, "mean_absolute_difference_in_changes_between_members_as_percent_of_their_mean_size": 8.9}}}]}